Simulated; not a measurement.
{"material": "amorphous SiO₂/largely crystalline HfO₂ with an oxide layer of 75% Ag and 25% Mo", "family": "dipole layers between amorphous silica and largely crystalline hafnia", "design": {"dopant": "Mo", "codopant": "Ag", "share": 75}, "added_cations_1e14_per_cm2": {"Ag": 5.44, "Mo": 1.81}, "method": "Learned potentials made this structure. NEP89 quenched the two films, and PET-MAD relaxed them, and then, with every mass set to 25 u, melted the middle of the stack at 5000 K, held it at 3200 K for 4.5 ps, cooled it to 1400 K in 9 ps and then to 100 K, and relaxed it. r²SCAN at 500 eV (PAW, Γ point, dipole correction) then relaxed it for up to 12 steps, towards 0.12 eV/Å. Atoms tagged 0 stayed where the potentials put them, and those tagged 2 moved as one body. The undoped stacks' and crystalline oxides' values were calculated beforehand in the DFT code, with the same PAW files. A threshold shift is the vacuum step of a blank, which is the same stack with a layer of HfO₂, less this stack's.", "check_against_measurements": "This method missed its check: for six elements, differences between mean shifts were 0.32 V off, where 0.25 was allowed and predicting no change gives 0.44. That supports a large change's direction, and not its size. The other quantities are unchecked. No measured shift was compared for Ag. No measured shift was compared for Mo.", "limits": "There is no silicon channel, gate metal or fixed charge, and the layer was put at the interface by hand. The potentials have no explicit long-range electrostatics. PET-MAD's energies favour large dipoles more than r²SCAN's do, so it probably exaggerates differences between layers. The slab's free faces can set its gap. The melt's height is fixed by an assumed volume for each oxide, which the added thickness mostly repeats.", "note": "This is one small glass. Its step scatters from glass to glass by 0.6 to 1.2 V, depending on the layer, so only the mean of many is a prediction. A state's shares are as the DFT code divides it among the atoms, and another division would give other shares.", "zero_of_the_shifts": "The blank only adds HfO₂ to HfO₂, which should shift nothing, yet its vacuum step lies 0.26 ± 0.05 V from that of the stack with no layer, for an unknown cause. So the zero of these shifts is unsure by about that much, and those from the blank were mostly more negative than the measured ones.", "threshold_shift_of_all_cells_V": {"mean": -0.892, "standard_error": 0.084, "cells": 124, "mean_from_the_stack_with_no_layer": -0.617}, "r2SCAN": {"vacuum_step_hafnia_less_silica_eV": -1.246, "slab_gap_eV": 1.492, "highest_filled_state_shares": {"O": 0.72, "Si": 0.04, "Hf": 0.0, "Ag": 0.24, "Mo": 0.0}, "lowest_empty_state_shares": {"O": 0.39, "Si": 0.01, "Hf": 0.02, "Ag": 0.01, "Mo": 0.58}, "threshold_shift_V": 0.479, "largest_force_left_eV_per_angstrom": 0.105, "dopants": {"Ag": {"effective_coordination_number": 3.0, "oxygen_bond_angstrom": 2.266, "share_of_its_oxygens_on_Si": 0.43, "share_of_its_oxygens_on_Hf": 0.57}, "Mo": {"effective_coordination_number": 4.28, "oxygen_bond_angstrom": 1.812, "share_of_its_oxygens_on_Si": 0.3, "share_of_its_oxygens_on_Hf": 0.6}}, "Si_O_Si_bridges": 43, "oxygens_on_one_Si": 10, "O_O_bonds": 0}, "structure_from_the_learned_potentials": {"cell_angstrom": [10.5, 10.5, 29.0], "elements": "O Si Si O O Si Si O O Si O O O O O O Si Si O O O O O Si O O O O O Si O O Si Si Si O O O O O Si O Si O O Si O Si O O O O O O Si Si Si O Si O Si O O O O O Si Si Si O O O O O Hf O O O O O Hf O Hf O Hf O O O O Hf O O O O O Hf O Hf Hf O Hf O O Hf Hf O O O O Hf O O Hf O O Hf Hf O Hf Hf O Hf Hf O O O Hf O O O O Hf O Hf O O Hf Hf O O O O O O O Ag O Ag O O Ag O O Mo O O O Ag Ag Ag Mo", "tags": "10001001011011011111001100001111101001110010110010011001110010110010011122221221212122121122222112222121121211221221121211111121211221122211111111111111111111111", "positions_angstrom": [[8.326, 6.864, 14.174], [0.858, 0.258, 6.562], [0.683, 7.931, 6.214], [0.767, 7.976, 7.844], [6.872, 2.879, 12.457], [5.648, 7.048, 6.468], [1.409, 3.101, 6.627], [4.048, 8.107, 11.622], [6.904, 7.275, 5.416], [3.802, 1.123, 11.654], [10.377, 10.133, 12.22], [8.52, 2.298, 8.089], [1.162, 3.63, 10.709], [4.306, 2.203, 12.792], [2.857, 6.079, 7.934], [2.589, 0.201, 12.236], [2.529, 7.905, 11.111], [5.665, 2.731, 13.52], [8.984, 7.815, 11.828], [2.127, 8.961, 9.964], [10.346, 3.455, 6.369], [1.143, 9.414, 5.68], [9.492, 3.136, 13.14], [9.278, 9.302, 11.267], [4.306, 6.373, 5.812], [8.108, 4.556, 6.868], [7.948, 8.412, 7.501], [8.141, 2.042, 5.616], [7.903, 10.176, 11.361], [7.687, 2.655, 9.416], [8.254, 5.211, 12.111], [2.307, 6.428, 10.469], [4.962, 6.756, 11.723], [8.178, 8.204, 5.88], [6.517, 0.065, 10.578], [1.36, 10.481, 8.085], [1.685, 6.778, 5.686], [3.126, 1.794, 10.338], [6.309, 9.388, 9.493], [1.585, 8.213, 12.4], [8.206, 0.493, 6.17], [6.148, 6.028, 7.617], [8.312, 3.587, 12.154], [6.993, 0.261, 7.265], [4.218, 5.846, 12.884], [1.384, 9.778, 12.792], [1.627, 2.932, 8.214], [8.802, 3.104, 6.693], [10.012, 9.307, 9.811], [5.395, 8.51, 7.198], [6.852, 3.969, 9.119], [8.683, 2.97, 10.677], [4.832, 6.185, 10.185], [9.749, 0.4, 6.684], [2.838, 5.842, 6.34], [2.299, 3.08, 9.704], [8.004, 6.741, 12.59], [6.465, 7.106, 12.191], [6.639, 9.308, 7.933], [1.596, 1.596, 5.994], [8.733, 6.194, 15.633], [2.412, 4.269, 6.054], [5.141, 0.224, 11.417], [6.712, 1.459, 9.827], [9.667, 7.594, 5.69], [8.064, 9.692, 5.175], [3.423, 5.739, 9.446], [0.899, 9.18, 8.935], [7.376, 5.182, 8.185], [8.459, 5.995, 9.029], [5.527, 4.182, 14.24], [3.494, 4.152, 9.541], [4.453, 6.57, 22.014], [4.123, 8.319, 23.825], [2.974, 10.07, 23.399], [6.932, 4.82, 23.778], [5.77, 4.771, 20.216], [9.376, 8.323, 23.822], [6.974, 10.073, 21.819], [2.648, 4.002, 17.802], [0.31, 1.32, 22.292], [4.76, 4.77, 16.386], [5.567, 4.819, 22.3], [8.686, 10.058, 18.074], [2.977, 3.069, 23.396], [1.679, 4.825, 23.775], [7.61, 5.073, 15.968], [6.98, 6.564, 21.817], [3.253, 8.906, 19.53], [7.189, 10.1, 19.626], [4.45, 3.07, 22.006], [4.449, 10.073, 22.014], [9.702, 6.573, 22.009], [1.678, 1.32, 23.765], [9.375, 4.825, 23.825], [4.78, 8.19, 18.535], [3.358, 6.66, 18.321], [8.23, 6.57, 23.402], [5.565, 1.322, 22.304], [9.373, 1.316, 23.82], [8.229, 3.071, 23.407], [5.91, 1.208, 20.161], [1.725, 3.074, 21.812], [1.958, 10.341, 19.776], [7.051, 3.029, 19.725], [6.98, 3.07, 21.821], [5.75, 3.251, 18.113], [9.701, 3.074, 22.017], [2.928, 1.523, 19.465], [9.741, 1.402, 18.251], [9.695, 10.07, 22.004], [6.934, 8.32, 23.771], [0.978, 4.797, 16.918], [1.725, 10.067, 21.812], [1.729, 6.57, 21.812], [1.759, 3.219, 19.633], [7.295, 6.331, 19.747], [4.119, 1.324, 23.824], [4.422, 4.915, 18.549], [2.977, 6.569, 23.4], [10.141, 5.344, 15.486], [6.546, 3.496, 16.243], [1.816, 6.471, 19.728], [8.372, 8.034, 19.572], [0.609, 4.878, 20.224], [5.914, 6.477, 18.291], [0.316, 4.824, 22.298], [3.124, 4.773, 20.098], [1.682, 8.322, 23.769], [8.219, 4.643, 19.414], [0.622, 8.231, 20.027], [8.228, 10.069, 23.401], [6.931, 1.324, 23.78], [9.862, 8.326, 18.214], [5.863, 8.35, 20.194], [4.122, 4.816, 23.819], [0.314, 8.324, 22.294], [5.563, 8.321, 22.3], [5.944, 9.734, 18.002], [8.336, 1.447, 19.698], [8.12, 2.364, 17.088], [0.161, 1.067, 16.243], [0.45, 1.461, 20.099], [2.939, 10.38, 16.731], [0.27, 3.228, 18.003], [10.194, 5.07, 9.775], [0.676, 8.525, 16.423], [9.182, 2.528, 15.147], [4.349, 7.137, 15.296], [1.409, 10.054, 14.355], [0.785, 4.582, 13.238], [0.671, 10.205, 18.223], [8.798, 7.289, 16.814], [4.101, 5.536, 14.805], [6.162, 1.922, 14.858], [2.374, 5.092, 15.107], [0.624, 6.363, 18.039], [0.228, 1.783, 11.491], [6.825, 0.309, 16.3], [4.542, 1.21, 17.939], [1.296, 10.152, 16.202]]}, "structure_after_r2SCAN": {"cell_angstrom": [10.5, 10.5, 29.0], "elements": "O Si Si O O Si Si O O Si O O O O O O Si Si O O O O O Si O O O O O Si O O Si Si Si O O O O O Si O Si O O Si O Si O O O O O O Si Si Si O Si O Si O O O O O Si Si Si O O O O O Hf O O O O O Hf O Hf O Hf O O O O Hf O O O O O Hf O Hf Hf O Hf O O Hf Hf O O O O Hf O O Hf O O Hf Hf O Hf Hf O Hf Hf O O O Hf O O O O Hf O Hf O O Hf Hf O O O O O O O Ag O Ag O O Ag O O Mo O O O Ag Ag Ag Mo", "tags": "10001001011011011111001100001111101001110010110010011001110010110010011122221221212122121122222112222121121211221221121211111121211221122211111111111111111111111", "positions_angstrom": [[8.037, 7.014, 14.119], [0.858, 0.258, 6.562], [0.683, 7.931, 6.214], [0.767, 7.976, 7.844], [6.798, 3.034, 12.375], [5.648, 7.048, 6.468], [1.409, 3.101, 6.627], [4.046, 8.125, 11.529], [6.904, 7.275, 5.416], [3.771, 1.065, 11.544], [10.391, 10.076, 12.3], [8.52, 2.298, 8.089], [1.162, 3.522, 10.718], [4.204, 2.258, 12.571], [2.857, 6.079, 7.934], [2.572, 0.173, 12.191], [2.514, 7.876, 11.086], [5.523, 2.803, 13.34], [8.974, 7.814, 11.802], [2.12, 8.942, 9.952], [10.346, 3.455, 6.369], [1.143, 9.414, 5.68], [9.469, 3.102, 13.096], [9.293, 9.306, 11.291], [4.306, 6.373, 5.812], [8.108, 4.556, 6.868], [7.948, 8.412, 7.501], [8.141, 2.042, 5.616], [7.922, 10.193, 11.382], [7.689, 2.66, 9.416], [8.297, 5.248, 12.128], [2.276, 6.394, 10.458], [4.928, 6.759, 11.603], [8.178, 8.204, 5.88], [6.538, 0.057, 10.58], [1.36, 10.481, 8.085], [1.685, 6.778, 5.686], [3.103, 1.68, 10.2], [6.347, 9.38, 9.498], [1.607, 8.169, 12.402], [8.206, 0.493, 6.17], [6.148, 6.028, 7.617], [8.302, 3.627, 12.135], [6.993, 0.261, 7.265], [4.104, 5.829, 12.678], [1.423, 9.728, 12.821], [1.627, 2.932, 8.214], [8.802, 3.104, 6.693], [10.028, 9.349, 9.835], [5.395, 8.51, 7.198], [6.852, 3.969, 9.119], [8.689, 2.994, 10.664], [4.81, 6.199, 10.07], [9.749, 0.4, 6.684], [2.838, 5.842, 6.34], [2.302, 3.023, 9.688], [7.942, 6.774, 12.528], [6.43, 7.088, 12.035], [6.639, 9.308, 7.933], [1.596, 1.596, 5.994], [8.304, 6.272, 15.562], [2.412, 4.269, 6.054], [5.144, 0.198, 11.395], [6.73, 1.457, 9.838], [9.667, 7.594, 5.69], [8.064, 9.692, 5.175], [3.39, 5.711, 9.43], [0.899, 9.18, 8.935], [7.376, 5.182, 8.185], [8.449, 6.002, 9.027], [5.21, 4.182, 14.121], [3.47, 4.126, 9.575], [3.872, 6.726, 21.795], [3.542, 8.476, 23.606], [2.393, 10.226, 23.18], [6.35, 4.976, 23.56], [5.212, 4.945, 19.99], [8.795, 8.479, 23.604], [6.393, 10.23, 21.601], [2.218, 4.03, 17.594], [-0.271, 1.476, 22.074], [4.339, 4.884, 16.171], [4.986, 4.975, 22.082], [8.143, 10.214, 17.866], [2.396, 3.226, 23.178], [1.098, 4.982, 23.556], [7.147, 5.171, 15.797], [6.399, 6.72, 21.599], [2.544, 8.693, 19.611], [6.611, 10.246, 19.412], [3.869, 3.226, 21.787], [3.868, 10.229, 21.796], [9.12, 6.73, 21.791], [1.097, 1.476, 23.546], [8.794, 4.982, 23.607], [4.056, 8.382, 18.321], [2.788, 6.769, 17.972], [7.649, 6.726, 23.184], [4.984, 1.478, 22.085], [8.792, 1.472, 23.602], [7.647, 3.227, 23.189], [5.368, 1.387, 19.948], [1.144, 3.23, 21.594], [1.448, 10.4, 19.572], [6.56, 3.217, 19.544], [6.399, 3.227, 21.602], [5.307, 3.403, 17.907], [9.12, 3.23, 21.798], [2.388, 1.59, 19.311], [9.246, 1.515, 18.072], [9.113, 10.226, 21.785], [6.353, 8.476, 23.552], [0.572, 4.926, 16.729], [1.144, 10.223, 21.593], [1.148, 6.726, 21.594], [1.234, 3.375, 19.439], [6.675, 6.54, 19.521], [3.538, 1.481, 23.606], [3.906, 5.074, 18.31], [2.396, 6.725, 23.182], [9.686, 5.414, 15.404], [6.157, 3.565, 16.066], [1.325, 6.689, 19.516], [7.746, 8.263, 19.416], [0.087, 5.013, 20.012], [5.294, 6.722, 18.078], [-0.266, 4.98, 22.079], [2.588, 4.97, 19.849], [1.1, 8.478, 23.551], [7.646, 4.872, 19.202], [-0.043, 8.34, 19.852], [7.647, 10.226, 23.182], [6.35, 1.48, 23.561], [9.268, 8.472, 18.088], [5.229, 8.548, 19.973], [3.54, 4.972, 23.601], [-0.267, 8.48, 22.076], [4.982, 8.478, 22.082], [5.37, 9.864, 17.81], [7.812, 1.625, 19.472], [7.728, 2.469, 16.876], [0.095, 1.142, 16.083], [-0.077, 1.558, 19.885], [2.507, 9.894, 17.116], [-0.198, 3.354, 17.807], [10.201, 5.068, 9.737], [-0.075, 8.713, 16.14], [8.905, 2.682, 15.076], [3.899, 7.206, 14.995], [1.564, 9.971, 14.396], [1.036, 4.368, 12.853], [0.116, 10.248, 18.078], [8.245, 7.306, 16.794], [3.743, 5.579, 14.575], [5.983, 1.954, 14.651], [1.995, 5.117, 14.802], [0.177, 6.499, 17.824], [0.126, 1.695, 11.468], [6.104, 0.343, 16.075], [4.037, 1.418, 17.823], [0.972, 10.099, 16.164]]}, "run_times": ["melt and quench of 2 cells with the learned potential PET-MAD, 64 runs (161 atoms): 1,907 to 6,423 s each on 4 vCPUs (AMD EPYC, Intel Xeon).", "r²SCAN relaxation, 124 runs (161 atoms): 119 to 1,151 s each on 16 vCPUs (AMD EPYC, Intel Xeon).", "HSE06 single point, 4 runs (161 atoms): 482 to 932 s each on 16 vCPUs (AMD EPYC, Intel Xeon)."]}